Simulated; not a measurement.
{"material": "amorphous SiO₂/largely crystalline HfO₂ with an oxide layer of 50% Dy and 50% Ti", "family": "dipole layers between amorphous silica and largely crystalline hafnia", "design": {"dopant": "Dy", "codopant": "Ti", "share": 50}, "added_cations_1e14_per_cm2": {"Dy": 3.63, "Ti": 3.63}, "method": "Learned potentials made this structure. NEP89 quenched the two films, and PET-MAD relaxed them, and then, with every mass set to 25 u, melted the middle of the stack at 5000 K, held it at 3200 K for 4.5 ps, cooled it to 1400 K in 9 ps and then to 100 K, and relaxed it. r²SCAN in our DFT code at 500 eV (PAW, Γ point, dipole correction) then relaxed it for up to 12 steps, towards 0.12 eV/Å. Atoms tagged 0 stayed where the potentials put them, and those tagged 2 moved as one body. The undoped stacks' and crystalline oxides' values were calculated beforehand in our DFT code, with the same PAW files. A threshold shift is the vacuum step of a blank, which is the same stack with a layer of HfO₂, less this stack's. The learned potential is poor for open 4f shells, so it melted Y in place of Dy, and only the DFT relaxation tells the two apart. There Dy is trivalent, with its 4f electrons held in the core, so their levels are left out of the gap.", "check_against_measurements": "This method missed its check: for six elements, differences between mean shifts were 0.32 V off, where 0.25 was allowed and predicting no change gives 0.44. That supports a large change's direction, and not its size. The other quantities are unchecked. Measured with Dy alone, in other stacks: about −0.25 V from a 1 nm cap, of which an unknown share reached the interface (Van Elshocht et al., Journal of Vacuum Science and Technology B 27, 209, 2009). Measured with Ti alone, in other stacks: about +0.25 V for 1 nm of its oxide (Maeng et al., Applied Physics Letters 96, 082905, 2010).", "limits": "There is no silicon channel, gate metal or fixed charge, and the layer was put at the interface by hand. The potentials have no explicit long-range electrostatics. PET-MAD's energies favour large dipoles more than r²SCAN's do, so it probably exaggerates differences between layers. The slab's free faces can set its gap. The melt's height is fixed by an assumed volume for each oxide, which the added thickness mostly repeats.", "note": "This is one small glass. Its step scatters from glass to glass by 0.6 to 1.2 V, depending on the layer, so only the mean of many is a prediction. A state's shares are as our DFT code divides it among the atoms, and another division would give other shares.", "caution": "Some of these results are doubtful; see the notes after them.", "zero_of_the_shifts": "The blank only adds HfO₂ to HfO₂, which should shift nothing, yet its vacuum step lies 0.26 ± 0.05 V from that of the stack with no layer, for an unknown cause. So the zero of these shifts is unsure by about that much, and those from the blank were mostly more negative than the measured ones. This layer's mean shift is negative from the blank and positive from the stack with no layer, so the calculation doesn't show which way it moves a threshold.", "threshold_shift_of_all_cells_V": {"mean": -0.219, "standard_error": 0.068, "cells": 127, "mean_from_the_stack_with_no_layer": 0.053}, "r2SCAN": {"vacuum_step_hafnia_less_silica_eV": -1.675, "slab_gap_eV": 3.604, "highest_filled_state_shares": {"O": 0.95, "Si": 0.0, "Hf": 0.05, "Ti": 0.0, "Dy": 0.0}, "lowest_empty_state_shares": {"O": 0.22, "Si": 0.0, "Hf": 0.03, "Ti": 0.74, "Dy": 0.01}, "threshold_shift_V": -0.149, "largest_force_left_eV_per_angstrom": 0.072, "dopants": {"Dy": {"effective_coordination_number": 5.27, "oxygen_bond_angstrom": 2.242, "share_of_its_oxygens_on_Si": 0.21, "share_of_its_oxygens_on_Hf": 0.68}, "Ti": {"effective_coordination_number": 4.08, "oxygen_bond_angstrom": 1.836, "share_of_its_oxygens_on_Si": 0.27, "share_of_its_oxygens_on_Hf": 0.53}}, "Si_O_Si_bridges": 45, "oxygens_on_one_Si": 7, "O_O_bonds": 0}, "structure_from_the_learned_potentials": {"cell_angstrom": [10.5, 10.5, 29.0], "elements": "O Si O O O O O O Si Si O O O Si O O O Si O O Si O O O Si Si O Si Si Si Si O O O O O O Si Si O Si O Si O O O O O Si Si O O O Si O O O Si O O Si O Si O O Si Si O O O O O Hf O O O Hf O O O O O O O O O Hf O Hf O O O O O O O Hf O O O O O Hf O Hf O O O Hf O Hf Hf Hf O O O Hf O Hf Hf O O O Hf Hf O Hf O Hf O O Hf O O O Hf O Hf Hf Hf O Hf O O Ti O O O O O Ti Dy Ti O O Dy O Dy O O Dy O O Ti O O", "tags": "1100001100011111010100011011000110001000100101011100010010010101011010002121112222112222121221221112211112122222121211112112212221221111121221111111111111111111111111", "positions_angstrom": [[0.619, 4.704, 11.624], [0.801, 1.104, 9.311], [7.84, 9.416, 5.718], [8.157, 5.403, 7.508], [1.144, 0.239, 5.965], [3.814, 4.537, 5.706], [6.906, 8.747, 10.152], [6.516, 0.837, 9.849], [5.002, 1.686, 6.241], [2.759, 5.348, 6.668], [5.724, 2.92, 5.495], [5.937, 4.951, 12.489], [4.366, 9.574, 9.781], [3.195, 10.082, 10.772], [5.765, 7.472, 12.053], [3.519, 6.061, 12.302], [7.448, 3.324, 9.016], [9.403, 5.514, 11.404], [1.737, 1.59, 8.087], [4.761, 2.61, 12.952], [8.158, 5.497, 5.88], [0.932, 2.723, 5.767], [3.029, 6.828, 6.087], [9.387, 4.875, 9.878], [9.798, 8.414, 11.857], [9.995, 9.21, 8.771], [9.91, 8.633, 10.258], [1.027, 3.147, 11.518], [6.322, 9.556, 6.284], [4.019, 7.942, 6.702], [8.679, 4.283, 8.558], [5.131, 5.754, 10.113], [8.021, 6.445, 11.087], [1.177, 5.092, 6.567], [6.14, 9.698, 7.902], [0.122, 8.522, 5.722], [0.443, 2.492, 12.952], [4.744, 5.787, 8.564], [5.435, 4.437, 5.949], [9.903, 0.354, 8.82], [5.001, 6.059, 11.74], [5.652, 0.36, 5.624], [0.051, 3.935, 6.345], [8.869, 4.57, 12.681], [9.838, 3.474, 7.74], [5.058, 2.904, 10.245], [8.956, 8.503, 7.758], [1.795, 0.114, 10.144], [1.799, 9.348, 13.19], [6.166, 2.292, 9.187], [4.578, 7.365, 8.139], [5.369, 8.294, 5.871], [9.338, 4.465, 5.391], [7.212, 7.797, 11.426], [8.583, 6.984, 5.48], [2.973, 9.179, 6.612], [0.38, 2.325, 10.29], [1.333, 9.26, 6.569], [5.412, 1.902, 7.786], [2.64, 3.044, 11.45], [9.041, 8.372, 6.136], [2.748, 9.004, 11.9], [1.845, 1.586, 6.467], [1.193, 9.457, 19.494], [5.596, 4.886, 7.511], [4.125, 2.388, 11.478], [5.956, 9.842, 9.473], [3.397, 1.702, 6.058], [0.254, 9.402, 12.679], [3.217, 5.222, 8.251], [0.969, 8.95, 8.126], [6.674, 5.241, 5.251], [6.507, 7.848, 23.323], [8.147, 6.192, 16.429], [10.464, 6.109, 23.696], [3.917, 6.111, 20.049], [9.759, 7.323, 16.303], [6.343, 6.335, 19.429], [2.405, 9.605, 23.744], [5.21, 9.597, 23.693], [2.724, 4.35, 21.92], [0.004, 4.361, 21.733], [2.208, 0.233, 13.863], [6.698, 4.111, 18.281], [2.406, 6.1, 23.738], [7.98, 0.851, 21.932], [6.506, 0.848, 23.32], [7.652, 9.602, 23.749], [0.075, 4.406, 19.592], [0.011, 0.852, 21.736], [9.241, 9.56, 20.094], [10.456, 2.612, 23.687], [2.73, 0.85, 21.928], [0.832, 2.542, 15.979], [5.261, 7.842, 21.735], [7.982, 7.855, 21.939], [3.028, 8.196, 15.993], [4.517, 0.805, 18.097], [4.671, 8.814, 15.338], [5.253, 4.347, 21.727], [2.4, 2.604, 23.738], [9.268, 0.831, 17.927], [2.73, 10.412, 18.581], [3.625, 7.943, 18.126], [2.067, 2.132, 14.545], [0.012, 7.866, 21.744], [2.48, 4.071, 14.268], [7.976, 4.356, 21.927], [3.844, 6.099, 22.21], [7.647, 2.602, 23.738], [9.094, 6.105, 22.223], [1.256, 4.354, 23.316], [2.575, 6.09, 18.281], [5.259, 0.844, 21.732], [1.613, 1.467, 18.987], [5.209, 6.093, 23.688], [5.112, 7.972, 19.535], [3.697, 2.125, 15.631], [0.017, 7.863, 19.557], [7.911, 5.788, 18.319], [5.205, 2.6, 23.685], [1.253, 4.483, 17.886], [9.208, 5.9, 19.993], [1.262, 7.855, 23.326], [1.257, 0.854, 23.321], [6.947, 1.492, 19.201], [3.846, 9.601, 22.215], [7.652, 6.098, 23.747], [9.09, 2.605, 22.213], [9.312, 4.203, 17.919], [10.462, 9.613, 23.707], [3.84, 2.601, 22.209], [4.455, 2.612, 20.103], [9.65, 2.642, 20.117], [4.118, 9.747, 20.117], [8.051, 9.768, 17.592], [7.689, 2.237, 13.229], [6.502, 4.349, 23.315], [10.37, 0.776, 19.61], [9.098, 9.605, 22.227], [2.731, 7.853, 21.931], [5.178, 4.472, 19.546], [3.948, 4.558, 18.01], [1.231, 6.164, 19.843], [5.392, 1.011, 19.711], [0.922, 7.418, 17.553], [1.866, 8.077, 14.243], [8.272, 8.638, 12.355], [6.428, 9.096, 18.64], [8.949, 7.754, 18.218], [9.189, 3.066, 13.628], [4.086, 4.271, 15.827], [6.285, 3.48, 13.442], [6.103, 3.736, 15.182], [10.278, 6.851, 12.107], [1.7, 5.882, 13.344], [2.579, 10.049, 16.668], [4.86, 0.341, 15.987], [3.022, 6.188, 16.175], [9.01, 3.335, 15.418], [7.782, 2.474, 17.257], [0.212, 5.632, 15.335], [6.97, 0.572, 16.491], [0.074, 4.131, 16.387], [3.926, 0.806, 11.498], [8.986, 9.054, 15.972]]}, "structure_after_r2SCAN": {"cell_angstrom": [10.5, 10.5, 29.0], "elements": "O Si O O O O O O Si Si O O O Si O O O Si O O Si O O O Si Si O Si Si Si Si O O O O O O Si Si O Si O Si O O O O O Si Si O O O Si O O O Si O O Si O Si O O Si Si O O O O O Hf O O O Hf O O O O O O O O O Hf O Hf O O O O O O O Hf O O O O O Hf O Hf O O O Hf O Hf Hf Hf O O O Hf O Hf Hf O O O Hf Hf O Hf O Hf O O Hf O O O Hf O Hf Hf Hf O Hf O O Ti O O O O O Ti Dy Ti O O Dy O Dy O O Dy O O Ti O O", "tags": "1100001100011111010100011011000110001000100101011100010010010101011010002121112222112222121221221112211112122222121211112112212221221111121221111111111111111111111111", "positions_angstrom": [[0.693, 4.823, 11.517], [0.788, 1.128, 9.302], [7.84, 9.416, 5.718], [8.157, 5.403, 7.508], [1.144, 0.239, 5.965], [3.814, 4.537, 5.706], [6.892, 8.767, 10.158], [6.514, 0.842, 9.847], [5.002, 1.686, 6.241], [2.759, 5.348, 6.668], [5.724, 2.92, 5.495], [5.926, 4.943, 12.538], [4.351, 9.576, 9.739], [3.183, 10.102, 10.718], [5.817, 7.458, 12.076], [3.564, 6.106, 12.268], [7.448, 3.324, 9.016], [9.47, 5.593, 11.341], [1.737, 1.59, 8.087], [4.78, 2.556, 12.937], [8.158, 5.497, 5.88], [0.932, 2.723, 5.767], [3.029, 6.828, 6.087], [9.404, 4.915, 9.841], [9.785, 8.487, 11.838], [9.995, 9.21, 8.771], [9.888, 8.625, 10.239], [1.082, 3.256, 11.43], [6.322, 9.556, 6.284], [4.019, 7.942, 6.702], [8.679, 4.283, 8.558], [5.174, 5.753, 10.106], [8.072, 6.507, 11.048], [1.177, 5.092, 6.567], [6.14, 9.698, 7.902], [0.122, 8.522, 5.722], [0.498, 2.595, 12.848], [4.744, 5.787, 8.564], [5.435, 4.437, 5.949], [9.903, 0.354, 8.82], [5.047, 6.064, 11.727], [5.652, 0.36, 5.624], [0.051, 3.935, 6.345], [8.938, 4.633, 12.586], [9.838, 3.474, 7.74], [5.097, 2.936, 10.242], [8.956, 8.503, 7.758], [1.768, 0.129, 10.131], [1.759, 9.49, 13.095], [6.175, 2.291, 9.176], [4.578, 7.365, 8.139], [5.369, 8.294, 5.871], [9.338, 4.465, 5.391], [7.234, 7.828, 11.422], [8.583, 6.984, 5.48], [2.973, 9.179, 6.612], [0.413, 2.394, 10.24], [1.333, 9.26, 6.569], [5.412, 1.902, 7.786], [2.694, 3.124, 11.401], [9.041, 8.372, 6.136], [2.731, 9.038, 11.858], [1.845, 1.586, 6.467], [1.344, 9.749, 19.19], [5.596, 4.886, 7.511], [4.141, 2.404, 11.442], [5.947, 9.852, 9.465], [3.397, 1.702, 6.058], [0.22, 9.548, 12.582], [3.217, 5.222, 8.251], [0.969, 8.95, 8.126], [6.674, 5.241, 5.251], [6.656, 8.131, 23.031], [8.251, 6.518, 16.147], [10.612, 6.393, 23.404], [4.049, 6.376, 19.759], [9.919, 7.591, 16.017], [6.469, 6.604, 19.155], [2.554, 9.889, 23.451], [5.359, 9.88, 23.4], [2.873, 4.633, 21.627], [0.153, 4.644, 21.441], [2.21, 0.388, 13.697], [6.829, 4.406, 17.999], [2.555, 6.383, 23.445], [8.128, 1.134, 21.64], [6.654, 1.132, 23.027], [7.8, 9.885, 23.457], [0.192, 4.682, 19.316], [0.159, 1.136, 21.444], [9.39, 9.832, 19.797], [10.604, 2.896, 23.395], [2.878, 1.134, 21.636], [0.75, 2.632, 15.838], [5.409, 8.126, 21.442], [8.131, 8.139, 21.646], [3.155, 8.442, 15.778], [4.69, 1.043, 17.793], [4.75, 9.102, 15.044], [5.402, 4.63, 21.434], [2.548, 2.888, 23.446], [9.362, 1.109, 17.65], [2.855, 10.756, 18.301], [3.793, 8.152, 17.819], [2.055, 2.244, 14.483], [0.161, 8.15, 21.451], [2.422, 4.186, 14.183], [8.125, 4.64, 21.634], [3.993, 6.383, 21.918], [7.796, 2.885, 23.446], [9.243, 6.388, 21.93], [1.405, 4.637, 23.024], [2.712, 6.327, 18.001], [5.408, 1.127, 21.439], [1.721, 1.788, 18.689], [5.358, 6.376, 23.396], [5.254, 8.248, 19.236], [3.659, 2.337, 15.568], [0.186, 8.143, 19.265], [8.037, 6.085, 18.033], [5.354, 2.884, 23.393], [1.387, 4.708, 17.615], [9.341, 6.19, 19.713], [1.411, 8.139, 23.034], [1.405, 1.137, 23.029], [7.059, 1.795, 18.938], [3.994, 9.884, 21.923], [7.8, 6.382, 23.455], [9.238, 2.889, 21.921], [9.431, 4.497, 17.651], [10.61, 9.896, 23.415], [3.989, 2.884, 21.916], [4.552, 2.897, 19.808], [9.767, 2.921, 19.83], [4.249, 10.024, 19.817], [8.212, 10.016, 17.279], [7.761, 2.257, 13.06], [6.651, 4.633, 23.022], [10.487, 1.062, 19.313], [9.247, 9.889, 21.935], [2.879, 8.136, 21.639], [5.316, 4.754, 19.255], [4.082, 4.806, 17.72], [1.373, 6.424, 19.561], [5.506, 1.311, 19.429], [1.094, 7.675, 17.276], [1.787, 8.255, 14.18], [8.268, 8.689, 12.358], [6.59, 9.294, 18.31], [9.133, 8.024, 17.923], [9.256, 3.128, 13.491], [4.16, 4.448, 15.567], [6.339, 3.406, 13.37], [6.179, 3.524, 15.14], [10.303, 6.937, 12.101], [1.722, 6.042, 13.275], [2.663, 10.296, 16.425], [5.01, 0.629, 15.656], [3.144, 6.41, 15.869], [9.039, 3.595, 15.205], [7.826, 2.732, 16.959], [0.285, 5.836, 15.121], [7.094, 0.781, 16.214], [0.182, 4.333, 16.169], [3.926, 0.833, 11.417], [9.197, 9.338, 15.67]]}, "notes_on_the_results": {"known_limit": "Where our DFT code holds a lanthanide's 4f shell in the core, it uses pslibrary's PAW files with an added f projector. That projector was set by agreement with VASP, so a repeat in VASP isn't wholly independent. "}, "run_times": ["melt and quench of 2 cells with the learned potential PET-MAD, 64 runs (166 atoms): 2,446 to 5,198 s each on 4 vCPUs (AMD EPYC, Intel Xeon).", "r²SCAN relaxation in our DFT code, 127 runs (166 atoms): 114 to 1,018 s each on 16 vCPUs (AMD EPYC, Intel Xeon).", "HSE06 single point in our DFT code, 4 runs (166 atoms): 541 to 1,932 s each on 16 vCPUs (AMD EPYC, Intel Xeon)."]}